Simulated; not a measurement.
{"formula": "Hf2MnSi2", "space_group": "P4/mbm", "property": "orbital make-up of the electronic states", "method": {"name": "r²SCAN, with Löwdin's projections of the states", "program": "our DFT code", "known_error": "In our tests on 61 crystals, our DFT code and VASP agreed within 0.05 eV on a centre and 1 point on a share nine times in ten, but another choice of orbitals often changes a share by 10 to 60% of itself, and typically moves a centre by 0.1 eV, or by 0.3 for an early metal's d and 0.7 for a metal's p."}, "notes": ["Our DFT code projects the states on free atoms' orbitals, made orthogonal by Löwdin's method, and our own script averages over energy, so counts and shares are approximate.", "A shell's centre is the mean energy of the middle 80% of its filled states, over all its element's atoms, and its marks are the means around their 10% and 90% points. Its count includes its share of the bonds, so a formally empty shell has one too.", "Energies are from the Fermi level, and states are counted down to −12 eV, or −17 for Hf 5d and Si 3p. A shell may have gaps between its marks, so its centre is a mean and needn't be a level. Weight in a distant band can pull a mark far out, and the centre too.", "Densities of states are of both spins, and are converged to about 5%, except beside narrow peaks and in dips. Those at the Fermi level are averaged over about 0.1 eV, so beside a steep edge they take in its tail.", "The rest of the states lies in shells that aren't named, such as most elements' outer s, or in no orbital, as between the atoms. Most metals' empty p shells aren't projected on, so their neighbours' counts and shares take in part of that weight.", "These states are calculated without spin–orbit coupling, which would split Hf 5d.", "The remaining notes are on the crystal's structure and ground state.", "r²SCAN can give a metal moments that are too large, or that the real one lacks, and can choose the wrong order."], "caution": "The crystal's structure or ground state is in some doubt; see the notes after the results.", "values": {"filled_shells": {"Hf 5d": {"electrons_per_atom": 3.3, "centre_eV": -2.5, "lower_mark_eV": -6.9, "upper_mark_eV": -0.4}, "Mn 3d": {"electrons_per_atom": 5.7, "centre_eV": -2.33, "lower_mark_eV": -3.9, "upper_mark_eV": -0.5}, "Si 3p": {"electrons_per_atom": 3.0, "centre_eV": -3.65, "lower_mark_eV": -6.9, "upper_mark_eV": -1.4}}, "states_at_the_fermi_level_per_eV_per_atom": 0.42, "mean_states_per_eV_per_atom_in_ranges_from_the_fermi_level": {"−1.5 to 0 eV": 0.61, "−0.3 to 0 eV": 0.66, "0 to 0.3 eV": 0.35, "0 to 1.5 eV": 0.42}, "shares_at_the_fermi_level_percent": {"Hf 5d": 51, "Mn 3d": 32, "Si 3p": 8, "the rest": 8}, "states_at_the_fermi_level_per_eV_per_atom_of_its_element": {"Hf 5d": 0.54, "Mn 3d": 0.68, "Si 3p": 0.084}}, "structure": {"cell": {"a": 6.491, "c": 3.879}, "sites": [["Hf", "4g", 0.1741, 0.6741, 0], ["Mn", "2b", 0, 0, 0.5], ["Si", "4h", 0.3706, 0.8706, 0.5]], "relaxed_in": "r²SCAN", "starting_structure": "a calculated one from the Alexandria database"}, "ground_state": {"method": "r²SCAN", "program": "our DFT code", "energy_above_hull_meV_per_atom": 53, "magnetic_order": "ferromagnetic"}, "notes_on_the_results": {"notes": ["Within 1.5 eV of the Fermi level the density of states, per eV and atom and averaged over about 0.1 eV, is highest (1.01) at −0.30 eV. It stays above half of that from −1.13 to −0.08 eV. Within 1.5 eV of the Fermi level it is lowest (0.31) at +0.70 eV.", "The remaining notes are on the crystal's structure and ground state.", "Another structure of this formula, one from OQMD in space group C2/m, lies 12 meV per atom below the crystal."]}, "run_times": {"this_property": ["Our DFT code, r²SCAN single point with density of states (10 atoms, 324 k-points, 1,700-point k-mesh for the density of states, spin-polarised): 23 s on 16 vCPUs (AMD EPYC)."]}}